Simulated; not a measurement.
{"formula": "BaBi2Al4O12", "space_group": "I4/m", "property": "relaxed structure and formation energy", "method": {"name": "r²SCAN", "program": "dft", "known_error": "On oxides and halides in our tests, it missed measured formation enthalpies by 0.07 eV per atom and volumes by 1% on average. Its competing phases and elements may have used any of our builds. Put on one zero, their energies agreed within 0.13 meV per atom in nine of ten, but about one magnetic run in fifty ended in another state."}, "notes": ["A learned potential took the relaxation's first steps, and DFT finished it. No distortion of lower symmetry was looked for, except any that an order of spins or orbitals brings, so the crystal may be unstable against one.", "The values with spin–orbit coupling rest on a further run, with no atom moved. All the others leave it out. In our tests on four compounds of Pb, formation energies lay 0.12 eV per atom below measured enthalpies on average without the coupling, and 0.03 below with it.", "The hull is built from a list of measured and predicted phases of these elements, in the same method. Most of those were relaxed by a learned potential and then loosely by DFT, which in a few left the potential's cell as it was.", "Without spin–orbit coupling, which lowers free atoms of Tl, Pb, Bi and Po, the cohesive energy is too high.", "A label such as O1 counts that element's sites, in the structure's order.", "The formation energy is relative to bcc Ba, rhombohedral Bi, fcc Al and O₂ molecules.", "Our list of phases has no other structure of this formula, so none was compared.", "The gap in r²SCAN is typically 20 to 30% too narrow, by our tests."], "values": {"formation_energy_eV_per_atom": -2.446, "energy_above_hull_meV_per_atom": 11, "cohesive_energy_eV_per_atom": 5.34, "band_gap_eV": 2.31, "gap_is_direct": true, "least_direct_gap_eV": 2.31, "density_g_per_cm3": 6.27, "volume_Å3_per_atom": 11.91, "magnetic_order": "none", "formation_energy_with_spin_orbit_eV_per_atom": -2.398, "band_gap_with_spin_orbit_eV": 2.34, "least_direct_gap_with_spin_orbit_eV": 2.34, "dimensions_of_bonding": 3, "is_polar": false, "nearest_neighbours_Å": {"Al–O": 1.87, "Bi–O": 2.06, "Ba–O": 2.76}, "neighbours": {"Ba": "8 O (4 at 2.76 and 4 at 3.14 Å) [4 more O at 3.32 Å]", "Bi": "6 O at 2.06 to 2.14 Å [BiO₆ octahedron, angles 79 to 107°]", "Al": "6 O at 1.87 to 1.99 Å [AlO₆ octahedron, angles 78 to 98°]", "O1": "2 Al at 1.99 Å, 1 Bi at 2.14 Å and 2 Ba at 3.14 Å", "O2": "2 Al at 1.87 Å and 1 Bi at 2.06 Å", "O3": "2 Al at 1.87 and 1.91 Å and 1 Bi at 2.08 Å", "O4": "2 Al at 1.94 and 1.95 Å, 1 Bi at 2.11 Å and 1 Ba at 2.76 Å"}, "shortest_distances_of_other_pairs_Å": {"Al–Al": 2.98, "Bi–Al": 3.01, "Ba–Al": 3.67, "Ba–Ba": 3.89}, "lowest_mixture_of_other_formulas": [{"formula": "Ba7Al64O103", "space_group": "P-62m", "share_of_atoms": 0.398, "formation_energy_eV_per_atom": -3.324, "structure_is_from": "the Materials Project"}, {"formula": "BaBi2O6", "space_group": "P-31m", "share_of_atoms": 0.33, "formation_energy_eV_per_atom": -1.497, "structure_is_by_analogy": true}, {"formula": "Bi2Al4O9", "space_group": "Pbam", "share_of_atoms": 0.24, "formation_energy_eV_per_atom": -2.661, "structure_is_from": "the Materials Project"}, {"formula": "O2", "space_group": "C2/m", "share_of_atoms": 0.032, "formation_energy_eV_per_atom": -0.028, "structure_is_from": "the Materials Project"}], "energy_above_that_mixture_meV_per_atom": 11}, "structure": {"cell": {"a": 10.027, "c": 9.006}, "sites": [["Ba", "4e", 0, 0, 0.2158], ["Bi", "8h", 0.1562, 0.3523, 0], ["Al", "16i", 0.1506, 0.6693, 0.166], ["O", "8h", 0.1435, 0.8008, 0], ["O", "8h", 0.152, 0.5573, 0], ["O", "16i", 0.0345, 0.3277, 0.1855], ["O", "16i", 0.1589, 0.7988, 0.3279]], "relaxed_in": "r²SCAN", "before_relaxation": {"source": "a guess, made by putting other elements into another crystal's structure, and relaxing or resizing it with learned potentials", "space_group": "I4/m", "cell": {"a": 10.048, "c": 8.997}, "sites": [["Ba", "4e", 0, 0, 0.2181], ["Bi", "8h", 0.1573, 0.3529, 0], ["Al", "16i", 0.1505, 0.6693, 0.1661], ["O", "8h", 0.1439, 0.8004, 0], ["O", "8h", 0.1542, 0.5578, 0], ["O", "16i", 0.0347, 0.328, 0.1856], ["O", "16i", 0.1589, 0.7992, 0.327]]}}, "notes_on_the_results": {"notes": ["Through its 8 O, Ba shares a face with 1 Ba, edges with 4 Al, and corners with 8 Bi and 8 Al. Through its 6 O, Bi shares edges with 4 Al, and corners with 4 Ba and 4 Al. Through its 6 O, Al shares edges with 1 Ba, 2 Bi and 2 Al, and corners with 2 Ba, 2 Bi and 2 Al (Al–O–Al 140°).", "The relaxed crystal is itself among the listed phases, one built by analogy with a form of BaAl₄Sb₂O₁₂.", "No moments survive from a start with parallel spins.", "The band gap is direct, at Γ."]}, "run_times": {"relaxation_and_ground_state": ["The learned potential PET-MAD, first guess at the structure, which DFT may not use (38 atoms): 14 s on 4 vCPUs (AMD EPYC).", "r²SCAN single point, 2 runs (38 atoms): 7 s (3×3×3 k-mesh, spin-polarised) and 11 s (96 k-points) on 16 vCPUs (AMD EPYC).", "r²SCAN single point (38 atoms, 3×3×3 k-mesh): 13 s on 4 vCPUs (AMD EPYC).", "r²SCAN relaxation (38 atoms, 3×3×3 k-mesh, 5 steps): 7 s on 16 vCPUs (AMD EPYC).", "r²SCAN single point with band energies (38 atoms, 3×3×3 k-mesh, bands at 34 k-points): 12 s on 16 vCPUs (AMD EPYC).", "r²SCAN single point with band energies (38 atoms, 3×3×3 k-mesh, bands at 3 k-points): 14 s on 4 vCPUs (AMD EPYC).", "r²SCAN+SOC single point with band energies (38 atoms, 3×3×3 k-mesh, bands at 8 k-points): 23 s on 16 vCPUs (AMD EPYC).", "Together these used 19 vCPU-minutes."]}}